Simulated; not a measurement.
{"formula": "KNb8O14", "space_group": "Pbam", "property": "band gap", "method": {"name": "HSE06, without phonons or spin–orbit coupling", "program": "dft", "known_error": "We have no test on such magnets, and in our tests on 44 magnetic insulators of 3d metals HSE06 missed the measured gap by 0.7 eV on average."}, "notes": ["The least direct gap is taken within one spin.", "Coordinates of k are in the reciprocal axes of the conventional cell.", "The remaining notes are on the crystal's structure and ground state.", "Without a U, r²SCAN can turn an insulating oxide or halide with moments into a metal.", "r²SCAN can give a metal moments that are too large, or that the real one lacks, and can choose the wrong order."], "caution": "The crystal's structure or ground state is in some doubt; see the notes after the results.", "values": {"band_gap_eV": 0.21, "gap_type": "indirect", "valence_top_at": "Γ", "conduction_bottom_at": "zone-boundary point k = (0, 0.5, 0)", "least_direct_gap_eV": 0.35, "least_direct_gap_at": "Γ"}, "structure": {"cell": {"a": 9.353, "b": 10.275, "c": 5.913}, "sites": [["K", "2a", 0, 0, 0], ["Nb", "4g", 0.1211, 0.3331, 0], ["Nb", "4h", 0.1137, 0.8389, 0.5], ["Nb", "8i", 0.1264, 0.5761, 0.2338], ["O", "2b", 0, 0, 0.5], ["O", "2d", 0, 0.5, 0.5], ["O", "4g", 0.2458, 0.157, 0], ["O", "4h", 0.2313, 0.6775, 0.5], ["O", "8i", 0.0056, 0.7517, 0.2503], ["O", "8i", 0.2462, 0.9103, 0.2543]], "relaxed_in": "r²SCAN", "starting_structure": "a calculated one from the Materials Project"}, "ground_state": {"method": "r²SCAN", "program": "dft", "energy_above_hull_meV_per_atom": 0, "band_gap_eV": 0.0, "magnetic_order": "ferromagnetic", "kind_of_order_is_decided_in_this_method": false}, "notes_on_the_results": {"notes": ["Both edges belong to the minority spin.", "The remaining notes are on the crystal's structure and ground state.", "The magnetic order is undecided, since the lowest states are too close to rank with confidence."]}, "run_times": {"this_property": ["HSE06 single point with band energies, 3 runs (46 atoms, 24 k-points, spin-polarised): from 2.3 min to 3.1 min (both of those: bands at 9 k-points) on 32 vCPUs (AMD EPYC), summing to 7.8 min.", "PBEsol+U single point, 4 runs (46 atoms, 8 k-points, spin-polarised): 30 s to 2.1 min each on 4 vCPUs (AMD EPYC), summing to 4.7 min.", "PBEsol+U search for the lowest filling of the orbitals (46 atoms, 8 k-points, spin-polarised, light settings): 6.0 min on 16 vCPUs (AMD EPYC).", "Together these used 6.1 vCPU-hours."]}}